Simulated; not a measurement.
{"formula": "Np2PON", "space_group": "P3m1", "property": "magnetic ground state among collinear orders", "method": {"name": "r²SCAN", "program": "dft", "known_error": "On compounds of Ce, Yb and the actinides in our tests, it told rightly whether a magnet has a net moment or is an antiferromagnet in 29 of 41, and gave moments to 30 of 43 that have no magnetic order."}, "notes": ["The moments are spins alone, and a site's is that within a sphere whose radius is about 0.4 of its atom's shortest bond.", "A label such as Np1 counts that element's sites, in the structure's order.", "The values with spin–orbit coupling rest on a further run, with no atom moved and the spins started along c. All the others leave it out. A small change in an actinide's spin doesn't show that the coupling matters little.", "A partly filled 5f shell has several states in r²SCAN, and a calculation can end in one that is up to 0.1 eV per atom above the lowest, with another gap and another ranking of the magnetic orders.", "The moments on neptunium are the spins alone, without the orbital moment, which opposes the spin and is usually as large or larger. The real moments on neptunium, and their order, may be quite different, or they may vanish.", "The fillings of the 5f orbitals in these states weren't compared, so some of the difference between them may not be a coupling of the spins.", "r²SCAN puts the filled 5f levels of neptunium too high and the empty ones too low, so the real gap may be much wider than r²SCAN's.", "The ground state's two gaps alone don't show whether spin–orbit coupling has inverted the bands."], "caution": "Some of these results are doubtful; see the notes after them.", "structure": {"cell": {"a": 3.839, "c": 6.611}, "sites": [["Np", "1a", 0, 0, 0], ["Np", "1b", "1/3", "2/3", 0.446], ["P", "1c", "2/3", "1/3", 0.7191], ["O", "1a", 0, 0, 0.3528], ["N", "1b", "1/3", "2/3", 0.0966]], "relaxed_in": "r²SCAN", "starting_structure": "a guess, made by putting other elements into another crystal's structure, and relaxing or resizing it with learned potentials"}, "values": {"magnetic_order": "ferromagnetic", "kind_of_order_is_decided_in_this_method": true, "net_moment_μB_per_formula_unit": 6.0, "magnetisation_T": 0.83, "site_moments_μB": {"Np1": 2.61, "Np2": 2.71, "P": -0.18, "O": -0.05, "N": -0.2}, "with_spin_orbit": {"sizes_of_spin_moments_μB": {"Np": 2.49, "P": 0.15, "N": 0.18}, "net_spin_moment_μB_per_formula_unit": 5.7}, "without_it_on_the_same_k_points": {"sizes_of_spin_moments_μB": {"Np": {"from": 2.61, "to": 2.71}, "P": 0.18, "N": 0.2}, "net_spin_moment_μB_per_formula_unit": 6.0}, "list_of_orders": [{"order": "parallel spins", "energy_meV_per_magnetic_atom": 0}, {"order": "spins opposed in all of the Np1–Np2 pairs at 3.69 Å and none at 4.28 Å", "energy_meV_per_magnetic_atom": 33}, {"order": "spins opposed in 1/6 of the Np1–Np2 pairs at 3.69 Å and 1/3 at 4.28 Å", "energy_meV_per_magnetic_atom": 38}, {"order": "spins opposed in 2/3 of the Np1–Np2 pairs at 3.69 Å and 2/3 at 4.28 Å", "energy_meV_per_magnetic_atom": 77}]}, "ground_state": {"method": "r²SCAN", "program": "dft", "energy_above_hull_meV_per_atom": 0}, "notes_on_the_results": {"notes": ["By their coarse meshes of k-points, the list's energies can be several meV off.", "This is the lowest state found from 11 collinear starts. The list's distances and energies, per Np, are from rougher runs with fewer k-points, on the structure relaxed from parallel spins. With the two compared states relaxed and with the full k-points, the best other state lies 32 meV per Np higher. The list leaves out further states, from +80 up."]}}